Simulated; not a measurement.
{"material": "amorphous SiO₂/largely crystalline HfO₂ with an oxide layer of 75% C and 25% Lu", "family": "dipole layers between amorphous silica and largely crystalline hafnia", "design": {"dopant": "Lu", "codopant": "C", "share": 75}, "added_cations_1e14_per_cm2": {"C": 5.44, "Lu": 1.81}, "method": "Learned potentials made this structure. NEP89 quenched the two films, and PET-MAD relaxed them, and then, with every mass set to 25 u, melted the middle of the stack at 5000 K, held it at 3200 K for 4.5 ps, cooled it to 1400 K in 9 ps and then to 100 K, and relaxed it. r²SCAN at 500 eV (PAW, Γ point, dipole correction) then relaxed it for up to 12 steps, towards 0.12 eV/Å. Atoms tagged 0 stayed where the potentials put them, and those tagged 2 moved as one body. The undoped stacks' and crystalline oxides' values were calculated beforehand in the DFT code, with the same PAW files. A threshold shift is the vacuum step of a blank, which is the same stack with a layer of HfO₂, less this stack's. In trials with C alone, no chain of bonds joined the silica to the hafnia in 12 of 16 cells. The shift of such a cell is that of two separate faces with the oxide between them, and not of a bonded gate stack. About half of the carbon was free CO₂.", "check_against_measurements": "This method missed its check: for six elements, differences between mean shifts were 0.32 V off, where 0.25 was allowed and predicting no change gives 0.44. That supports a large change's direction, and not its size. The other quantities are unchecked. No measured shift was compared for C. No measured shift was compared for Lu.", "limits": "There is no silicon channel, gate metal or fixed charge, and the layer was put at the interface by hand. The potentials have no explicit long-range electrostatics. PET-MAD's energies favour large dipoles more than r²SCAN's do, so it probably exaggerates differences between layers. The slab's free faces can set its gap. The melt's height is fixed by an assumed volume for each oxide, which the added thickness mostly repeats.", "note": "This is one small glass. Its step scatters from glass to glass by 0.6 to 1.2 V, depending on the layer, so only the mean of many is a prediction. A state's shares are as the DFT code divides it among the atoms, and another division would give other shares.", "zero_of_the_shifts": "The blank only adds HfO₂ to HfO₂, which should shift nothing, yet its vacuum step lies 0.26 ± 0.05 V from that of the stack with no layer, for an unknown cause. So the zero of these shifts is unsure by about that much, and those from the blank were mostly more negative than the measured ones.", "threshold_shift_of_all_cells_V": {"mean": -0.466, "standard_error": 0.112, "cells": 119, "mean_from_the_stack_with_no_layer": -0.196}, "r2SCAN": {"vacuum_step_hafnia_less_silica_eV": -1.949, "slab_gap_eV": 4.382, "highest_filled_state_shares": {"O": 0.92, "Si": 0.02, "Hf": 0.02, "C": 0.0, "Lu": 0.04}, "lowest_empty_state_shares": {"O": 0.4, "Si": 0.0, "Hf": 0.6, "C": 0.0, "Lu": 0.0}, "threshold_shift_V": 0.583, "largest_force_left_eV_per_angstrom": 2.079, "dopants": {"C": {"effective_coordination_number": 2.46, "oxygen_bond_angstrom": 1.226, "share_of_its_oxygens_on_Si": 0.0, "share_of_its_oxygens_on_Hf": 0.53}, "Lu": {"effective_coordination_number": 5.03, "oxygen_bond_angstrom": 2.183, "share_of_its_oxygens_on_Si": 0.09, "share_of_its_oxygens_on_Hf": 0.64}}, "Si_O_Si_bridges": 47, "oxygens_on_one_Si": 2, "O_O_bonds": 0}, "structure_from_the_learned_potentials": {"cell_angstrom": [10.5, 10.5, 30.0], "elements": "O O O O O Si Si O Si Si Si Si O O O O O O Si O O O Si O Si Si O Si Si O O O O O O Si O O O O Si O O O O Si Si Si O O O Si Si Si O O O O O O O Si O O O Si O O Si Si O O Hf O O O Hf Hf O O O O Hf O O Hf O O Hf O Hf O O O Hf O O O O O Hf Hf O O O O O O O Hf O O O O O O O Hf Hf Hf Hf O O O O O Hf O O Hf Hf O O Hf Hf O O Hf Hf O Hf Hf O O C O O O O C O O C C O O O C O C O O O Lu O Lu O", "tags": "00011101110100101100001110110011101000110001010010101100001001111000111112211211212111211122221112222112222221121112112221112222221211211211122111111111111111111111111", "positions_angstrom": [[0.65, 7.372, 8.625], [7.923, 1.244, 8.854], [8.606, 9.774, 5.841], [2.404, 3.553, 11.812], [2.884, 9.855, 10.556], [7.825, 6.574, 10.05], [7.054, 9.508, 6.284], [6.599, 6.564, 11.14], [8.199, 2.802, 9.199], [5.464, 5.651, 11.929], [3.577, 5.791, 7.216], [3.702, 8.74, 11.353], [9.646, 9.429, 8.149], [1.666, 3.479, 5.289], [8.83, 7.848, 10.129], [0.365, 2.667, 7.387], [0.087, 4.586, 12.23], [3.873, 7.577, 10.219], [6.63, 6.561, 7.019], [2.725, 1.775, 6.91], [2.504, 6.864, 6.617], [7.392, 6.573, 8.464], [2.421, 2.011, 12.266], [1.277, 1.182, 11.44], [6.881, 3.036, 11.831], [6.426, 0.661, 8.591], [5.517, 0.588, 9.895], [9.381, 4.077, 11.301], [10.016, 9.482, 6.58], [9.395, 3.806, 5.516], [9.578, 3.015, 10.058], [8.756, 5.341, 10.506], [5.036, 9.562, 11.877], [0.58, 0.2, 6.398], [6.403, 1.514, 12.179], [1.262, 1.297, 7.4], [8.175, 3.65, 7.829], [7.003, 2.709, 5.59], [6.945, 3.217, 10.193], [4.399, 5.18, 10.799], [0.353, 3.848, 6.24], [1.536, 0.612, 8.829], [5.041, 6.431, 7.308], [3.884, 1.466, 11.878], [3.737, 4.37, 6.47], [3.239, 6.959, 13.707], [5.783, 1.675, 5.899], [3.136, 2.977, 5.905], [8.39, 3.325, 12.345], [4.432, 2.27, 5.172], [0.009, 9.703, 14.326], [7.929, 3.869, 6.243], [3.25, 6.072, 10.101], [1.462, 0.033, 10.322], [6.676, 9.743, 7.856], [6.801, 7.912, 6.114], [5.627, 1.62, 7.534], [6.175, 0.134, 5.457], [4.753, 6.465, 13.162], [0.434, 5.36, 6.857], [0.163, 8.031, 6.164], [10.113, 8.448, 9.349], [0.338, 9.381, 10.453], [6.007, 4.227, 12.488], [2.904, 8.163, 12.631], [0.928, 6.899, 7.07], [2.892, 5.455, 8.647], [7.207, 5.324, 6.132], [5.202, 0.644, 11.477], [1.661, 4.936, 12.148], [1.862, 5.962, 10.916], [2.945, 7.525, 15.174], [0.044, 2.431, 19.242], [1.611, 0.121, 22.815], [10.355, 8.226, 24.825], [10.434, 9.218, 20.768], [6.709, 7.69, 19.341], [3.358, 1.537, 23.299], [1.548, 8.63, 18.324], [10.341, 1.289, 21.11], [6.86, 0.167, 24.77], [4.459, 2.26, 15.473], [10.356, 6.786, 23.302], [6.813, 6.488, 21.151], [5.028, 3.633, 19.349], [8.646, 5.329, 20.733], [5.107, 7.9, 23.012], [5.118, 8.895, 19.113], [1.632, 10.369, 20.768], [0.535, 2.04, 17.124], [5.108, 9.374, 24.4], [8.619, 5.372, 22.816], [3.358, 0.168, 24.771], [8.604, 7.898, 23.014], [2.319, 1.926, 15.758], [3.361, 1.195, 21.229], [7.238, 4.006, 20.295], [6.854, 8.226, 24.828], [5.107, 2.652, 23.008], [6.859, 5.416, 24.771], [5.108, 4.123, 24.399], [3.364, 2.483, 19.62], [1.668, 1.112, 19.252], [10.36, 5.417, 24.775], [3.358, 5.418, 24.773], [3.358, 8.228, 24.826], [8.619, 0.12, 22.816], [1.61, 5.37, 22.816], [10.36, 0.166, 24.773], [0.019, 7.714, 19.411], [7.466, 8.476, 17.494], [8.608, 2.649, 23.013], [3.408, 6.444, 21.108], [0.086, 6.942, 14.807], [8.597, 5.774, 14.598], [1.607, 7.899, 23.015], [8.679, 6.71, 19.227], [1.601, 5.035, 20.695], [3.356, 6.788, 23.3], [6.855, 6.787, 23.302], [1.608, 9.373, 24.401], [7.319, 9.438, 14.437], [6.883, 1.254, 21.095], [0.922, 3.769, 15.849], [5.112, 0.124, 22.815], [10.36, 2.976, 24.823], [8.608, 9.372, 24.401], [6.856, 2.978, 24.824], [1.611, 2.649, 23.011], [1.61, 4.122, 24.4], [8.639, 0.056, 20.622], [3.36, 2.977, 24.825], [7.05, 9.226, 20.679], [5.066, 5.13, 20.693], [6.857, 1.539, 23.3], [10.419, 6.532, 21.189], [1.525, 6.336, 19.213], [8.611, 4.122, 24.4], [5.093, 10.214, 20.677], [3.333, 3.943, 21.089], [6.635, 2.365, 19.264], [10.359, 1.536, 23.299], [5.109, 5.373, 22.814], [1.735, 3.619, 19.189], [9.583, 6.357, 14.712], [9.6, 8.441, 16.786], [9.423, 1.245, 14.24], [9.939, 3.876, 17.604], [10.18, 4.014, 20.54], [9.96, 0.228, 14.273], [8.583, 1.537, 19.133], [5.036, 1.098, 19.293], [6.219, 9.665, 14.731], [0.251, 3.311, 16.81], [5.934, 2.424, 17.17], [2.088, 1.911, 13.824], [5.127, 9.898, 15.032], [8.701, 8.772, 17.595], [3.23, 9.19, 20.762], [4.76, 2.392, 16.7], [9.103, 9.349, 18.728], [2.252, 5.661, 13.459], [2.138, 0.076, 16.022], [1.429, 8.687, 16.129], [3.651, 2.47, 17.45], [3.346, 7.651, 19.271], [5.197, 6.355, 19.09]]}, "structure_after_r2SCAN": {"cell_angstrom": [10.5, 10.5, 30.0], "elements": "O O O O O Si Si O Si Si Si Si O O O O O O Si O O O Si O Si Si O Si Si O O O O O O Si O O O O Si O O O O Si Si Si O O O Si Si Si O O O O O O O Si O O O Si O O Si Si O O Hf O O O Hf Hf O O O O Hf O O Hf O O Hf O Hf O O O Hf O O O O O Hf Hf O O O O O O O Hf O O O O O O O Hf Hf Hf Hf O O O O O Hf O O Hf Hf O O Hf Hf O O Hf Hf O Hf Hf O O C O O O O C O O C C O O O C O C O O O Lu O Lu O", "tags": "00011101110100101100001110110011101000110001010010101100001001111000111112211211212111211122221112222112222221121112112221112222221211211211122111111111111111111111111", "positions_angstrom": [[0.65, 7.372, 8.625], [7.923, 1.244, 8.854], [8.606, 9.774, 5.841], [2.498, 3.525, 12.038], [2.867, 9.764, 10.614], [7.867, 6.54, 10.032], [7.054, 9.508, 6.284], [6.65, 6.467, 11.128], [8.224, 2.79, 9.183], [5.531, 5.508, 11.856], [3.577, 5.791, 7.216], [3.746, 8.685, 11.401], [9.646, 9.429, 8.149], [1.666, 3.479, 5.289], [8.852, 7.827, 10.134], [0.365, 2.667, 7.387], [0.128, 4.528, 12.203], [3.928, 7.508, 10.286], [6.63, 6.561, 7.019], [2.725, 1.775, 6.91], [2.504, 6.864, 6.617], [7.392, 6.573, 8.464], [2.551, 1.933, 12.256], [1.367, 1.208, 11.402], [6.956, 2.939, 11.82], [6.426, 0.661, 8.591], [5.543, 0.5, 9.886], [9.427, 4.042, 11.266], [10.016, 9.482, 6.58], [9.395, 3.806, 5.516], [9.61, 2.978, 10.029], [8.82, 5.309, 10.458], [5.074, 9.522, 11.902], [0.58, 0.2, 6.398], [6.524, 1.407, 12.16], [1.262, 1.297, 7.4], [8.175, 3.65, 7.829], [7.003, 2.709, 5.59], [6.985, 3.19, 10.195], [4.481, 5.068, 10.7], [0.353, 3.848, 6.24], [1.536, 0.612, 8.829], [5.041, 6.431, 7.308], [4.003, 1.486, 11.736], [3.737, 4.37, 6.47], [3.367, 6.816, 13.716], [5.783, 1.675, 5.899], [3.136, 2.977, 5.905], [8.453, 3.286, 12.328], [4.432, 2.27, 5.172], [0.661, 8.57, 14.107], [7.929, 3.869, 6.243], [3.313, 6.007, 10.104], [1.488, 0.018, 10.317], [6.676, 9.743, 7.856], [6.801, 7.912, 6.114], [5.627, 1.62, 7.534], [6.175, 0.134, 5.457], [4.799, 6.266, 13.104], [0.434, 5.36, 6.857], [0.163, 8.031, 6.164], [10.118, 8.453, 9.348], [0.336, 9.392, 10.454], [6.041, 4.1, 12.471], [3.038, 8.096, 12.734], [0.928, 6.899, 7.07], [2.892, 5.455, 8.647], [7.207, 5.324, 6.132], [5.295, 0.582, 11.468], [1.687, 4.895, 12.206], [1.958, 5.88, 10.96], [3.318, 7.186, 15.281], [0.641, 1.487, 19.182], [2.253, -0.893, 22.67], [10.998, 7.212, 24.68], [11.025, 8.226, 20.767], [7.354, 6.756, 19.194], [4.001, 0.524, 23.154], [2.129, 7.952, 18.553], [10.984, 0.292, 20.966], [7.502, -0.846, 24.625], [4.997, 1.583, 15.324], [10.999, 5.772, 23.157], [7.457, 5.506, 21.006], [5.682, 2.666, 19.225], [9.263, 4.333, 20.587], [5.749, 6.887, 22.866], [5.762, 7.958, 18.964], [2.266, 9.34, 20.549], [1.028, 1.291, 17.038], [5.75, 8.36, 24.255], [9.261, 4.358, 22.671], [4.0, -0.846, 24.626], [9.247, 6.884, 22.869], [2.808, 1.404, 15.681], [3.992, 0.204, 21.065], [7.888, 3.009, 20.158], [7.496, 7.213, 24.683], [5.75, 1.638, 22.863], [7.501, 4.403, 24.626], [5.75, 3.11, 24.254], [3.989, 1.528, 19.48], [2.279, 0.206, 19.115], [11.003, 4.403, 24.63], [4.0, 4.405, 24.628], [4.001, 7.214, 24.681], [9.261, -0.893, 22.671], [2.252, 4.357, 22.671], [11.002, -0.848, 24.628], [0.614, 6.748, 19.4], [8.11, 7.703, 17.381], [9.25, 1.635, 22.868], [4.054, 5.467, 20.96], [0.733, 6.044, 16.518], [9.379, 4.942, 15.567], [2.249, 6.885, 22.87], [9.308, 5.755, 19.093], [2.252, 4.086, 20.547], [3.998, 5.774, 23.156], [7.498, 5.774, 23.157], [2.25, 8.36, 24.256], [7.932, 7.989, 13.928], [7.495, 0.272, 20.947], [1.42, 3.175, 16.001], [5.755, -0.889, 22.67], [11.002, 1.963, 24.678], [9.25, 8.358, 24.256], [7.498, 1.964, 24.679], [2.253, 1.635, 22.866], [2.252, 3.109, 24.255], [9.272, -0.92, 20.513], [4.002, 1.963, 24.68], [7.681, 8.244, 20.552], [5.722, 4.17, 20.545], [7.499, 0.525, 23.155], [11.041, 5.538, 21.062], [2.153, 5.457, 19.092], [9.253, 3.109, 24.255], [5.731, 9.267, 20.538], [3.972, 2.982, 20.935], [7.261, 1.388, 19.084], [11.001, 0.522, 23.154], [5.751, 4.36, 22.669], [2.346, 2.698, 19.053], [10.304, 5.478, 16.034], [10.025, 8.469, 16.497], [9.842, -0.059, 13.644], [10.375, 3.034, 17.693], [10.836, 3.041, 20.495], [10.494, -0.989, 13.872], [9.211, 0.564, 19.011], [5.666, 0.14, 19.131], [6.974, 8.391, 14.448], [0.729, 2.574, 16.87], [6.518, 1.501, 17.004], [2.397, 1.566, 13.81], [6.02, 8.792, 14.977], [9.27, 8.212, 17.456], [3.914, 8.213, 20.69], [5.339, 1.559, 16.549], [9.758, 8.394, 18.698], [2.182, 5.679, 13.527], [2.629, -0.443, 15.848], [1.884, 8.263, 16.317], [4.257, 1.606, 17.343], [3.994, 6.718, 19.167], [5.852, 5.409, 18.949]]}, "run_times": ["melt and quench of 2 cells with the learned potential PET-MAD, 64 runs (167 atoms): 2,391 to 5,762 s each on 4 vCPUs (AMD EPYC, Intel Xeon).", "r²SCAN relaxation, 122 runs (167 atoms): 195 to 1,183 s each on 16 vCPUs (AMD EPYC, Intel Xeon).", "HSE06 single point, 4 runs (167 atoms): 502 to 599 s each on 16 vCPUs (AMD EPYC).", "r²SCAN relaxation (167 atoms): 534 s on 16 vCPUs (AMD EPYC)."]}